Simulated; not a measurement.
{"formula": "CrMoF6", "space_group": "R-3", "property": "orbital make-up of the electronic states", "method": {"name": "r²SCAN+U (U = 1 eV on Cr and 2.7 eV on Mo), with Löwdin's projections of the states", "program": "our DFT code", "known_error": "In our tests on eleven compounds of Cr to Ni, VASP's U, which acts on other orbitals than our DFT code's, gave the d states 1 to 9 points more of the valence edge, in one made the lowest empty state another band's, and moved the d states' centre up by up to 0.4 eV and the anion's p down by up to 0.6 in the five where those were compared, while another choice of orbitals often changes a share by 10 to 60% of itself."}, "notes": ["Our DFT code projects the states on free atoms' orbitals, made orthogonal by Löwdin's method, and our own script averages over energy, so counts and shares are approximate.", "A shell's centre is the mean energy of the middle 80% of its filled states, over all its element's atoms, and its marks are the means around their 10% and 90% points. Its count includes its share of the bonds, so a formally empty shell has one too.", "What a shell has below the lowest energy that is counted, as in the 2s bands of N, O and F, is left out, so its count can be short.", "Energies are from the valence-band top, and states are counted down to −12 eV. A shell may have gaps between its marks, so its centre is a mean and needn't be a level. Weight in a distant band can pull a mark far out, and the centre too.", "The U lowers the filled states of the shell that it acts on and raises the empty ones, so these figures depend on its size.", "The shares of the highest filled and the lowest empty state are means over any states that are degenerate with them. Those within 0.3 eV can differ, since a flatter band nearby can outweigh that state.", "The rest of the states lies in shells that aren't named, such as most elements' outer s, or in no orbital, as between the atoms. Most metals' empty p shells aren't projected on, so their neighbours' counts and shares take in part of that weight.", "The remaining notes are on the crystal's structure and ground state.", "The gap in r²SCAN+U may be too narrow, but a U on Mo or W can also open a gap in a crystal that is really a metal.", "r²SCAN+U can choose the wrong magnetic order, or give one to a crystal that really has none."], "values": {"filled_shells": {"Cr 3d": {"electrons_per_atom": 3.8, "centre_eV": -2.67, "lower_mark_eV": -6.0, "upper_mark_eV": -0.8}, "Mo 4d": {"electrons_per_atom": 3.8, "centre_eV": -2.27, "lower_mark_eV": -6.1, "upper_mark_eV": -0.1}, "F 2p": {"electrons_per_atom": 5.6, "centre_eV": -4.45, "lower_mark_eV": -6.1, "upper_mark_eV": -2.9}}, "shares_within_0.3_eV_of_the_valence_band_top_percent": {"Mo 4d": 69, "F 2p": 27, "Cr 3d": 2, "the rest": 2}, "shares_within_0.3_eV_of_the_conduction_band_bottom_percent": {"Cr 3d": 68, "Mo 4d": 12, "F 2p": 11, "the rest": 9}, "shares_of_the_highest_filled_state_percent": {"Mo 4d": 67, "F 2p": 29, "the rest": 4}, "shares_of_the_lowest_empty_state_percent": {"Cr 3d": 66, "Mo 4d": 16, "F 2p": 8, "the rest": 10}}, "structure": {"cell": {"a": 5.067, "c": 13.883}, "sites": [["Cr", "3a", 0, 0, 0], ["Mo", "3b", 0, 0, 0.5], ["F", "18f", 0.0156, 0.3725, 0.7467]], "relaxed_in": "r²SCAN+U (U = 1 eV on Cr and 2.7 eV on Mo)", "starting_structure": "a calculated one from the Materials Project"}, "ground_state": {"method": "r²SCAN+U", "program": "our DFT code", "energy_above_hull_meV_per_atom": 0, "magnetic_order": "ferrimagnetic"}, "notes_on_the_results": {"notes": ["The remaining notes are on the crystal's structure and ground state.", "The crystal's relaxation began in space group P-1 with 8 atoms in the primitive cell, and ended within 0.03 Å of the higher symmetry of space group R-3."]}, "run_times": {"this_property": ["Our DFT code, r²SCAN+U single point with density of states (8 atoms, 6×6×6 k-mesh, 2,028-point k-mesh for the density of states, spin-polarised): 45 s on 16 vCPUs (AMD EPYC)."]}}